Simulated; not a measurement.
{"formula": "Sc4Fe7Ge6", "space_group": "Im-3m", "property": "relaxed structure and formation energy", "method": {"name": "r²SCAN", "program": "dft", "known_error": "On magnetic metals in our tests, it missed measured formation enthalpies by 0.08 eV per atom and volumes by 2% on average. Its competing phases and elements may have used any of our builds. Put on one zero, their energies agreed within 0.13 meV per atom in nine of ten, but about one magnetic run in fifty ended in another state."}, "notes": ["A learned potential took the relaxation's first steps, and DFT finished it. No distortion of lower symmetry was looked for, except any that an order of spins or orbitals brings, so the crystal may be unstable against one.", "The hull is built from a list of measured and predicted phases of these elements, in the same method. Most of those were relaxed by a learned potential and then loosely by DFT, which in a few left the potential's cell as it was.", "In our tests the cohesive energies of 22 transition metals missed by 0.4 eV per atom on average, and a compound carries its elements' errors in proportion.", "The states at the Fermi level are averaged over about 0.1 eV.", "A label such as Fe1 counts that element's sites, in the structure's order.", "The formation energy is relative to hcp Sc (ferromagnetic in r²SCAN, unlike the real metal; the moments lower that metal by about 40 meV per Sc atom), ferromagnetic bcc Fe and diamond Ge.", "Our list of phases has no other structure of this formula, so none was compared.", "r²SCAN puts the magnetic metals Cr, Fe and Co too low in energy beside many of their compounds, so one that has been made can seem unstable, most of all where that element is among its competing phases. In our tests, the formation energies of CoSb, Co₂P, Zr₂Co, HfCo₂, FeGe, FeSi and Cr₃Si lay about 0.1 to 0.2 eV per atom above measured ones, but those of Pt's alloys with Cr or Fe (CrPt₃, FePt, FePt₃ and Fe₃Pt) lay about as far below.", "r²SCAN can give a metal moments that are too large, or that the real one lacks, and can choose the wrong order."], "values": {"formation_energy_eV_per_atom": -0.348, "energy_above_hull_meV_per_atom": 110, "cohesive_energy_eV_per_atom": 4.59, "band_gap_eV": 0.0, "states_at_fermi_level_per_eV_per_atom": 0.6, "unenhanced_sommerfeld_coefficient_mJ_per_K2_per_mol_of_atoms": 1.42, "density_g_per_cm3": 6.65, "volume_Å3_per_atom": 14.78, "magnetic_order": "ferrimagnetic", "kind_of_order_is_decided_in_this_method": true, "net_moment_μB_per_formula_unit": 8.34, "dimensions_of_bonding": 3, "is_polar": false, "nearest_neighbours_Å": {"Fe–Ge": 2.46, "Sc–Fe": 2.81}, "neighbours": {"Sc": "6 Fe at 2.81 Å and 6 Ge at 2.86 Å [distorted cuboctahedron]", "Fe1": "6 Ge at 2.52 Å [octahedron]", "Fe2": "4 Ge at 2.46 Å, 4 Sc at 2.81 Å and 4 Fe at 2.81 Å [distorted cuboctahedron]", "Ge": "5 Fe (4 at 2.46 and 1 at 2.52 Å) and 4 Sc at 2.86 Å"}, "shortest_distances_of_other_pairs_Å": {"Ge–Ge": 2.9, "Sc–Sc": 3.98}, "lowest_mixture_of_other_formulas": [{"formula": "ScGe", "space_group": "Cmcm", "share_of_atoms": 0.471, "formation_energy_eV_per_atom": -0.895, "structure_is_from": "the Materials Project"}, {"formula": "Fe3Ge", "space_group": "Pm-3m", "share_of_atoms": 0.431, "formation_energy_eV_per_atom": -0.075, "structure_is_from": "the Materials Project"}, {"formula": "Fe9Ge", "space_group": "C2/m", "share_of_atoms": 0.098, "formation_energy_eV_per_atom": -0.05, "structure_is_by_analogy": true}], "energy_above_that_mixture_meV_per_atom": 110}, "structure": {"cell": {"a": 7.95}, "sites": [["Sc", "8c", 0.25, 0.25, 0.25], ["Fe", "2a", 0, 0, 0], ["Fe", "12d", 0.25, 0, 0.5], ["Ge", "12e", 0.3175, 0, 0]], "relaxed_in": "r²SCAN", "before_relaxation": {"source": "a guess, made by putting other elements into another crystal's structure, and relaxing or resizing it with learned potentials", "space_group": "Im-3m", "cell": {"a": 8.009}, "sites": [["Sc", "8c", 0.25, 0.25, 0.25], ["Fe", "2a", 0, 0, 0], ["Fe", "12d", 0.25, 0, 0.5], ["Ge", "12e", 0.3102, 0, 0]]}}, "notes_on_the_results": {"notes": ["The relaxed crystal is itself among the listed phases, one built by analogy with a form of Sc₄Co₇Ge₆."]}, "run_times": {"relaxation_and_ground_state": ["The learned potential PET-OMat, first guess at the structure, which DFT may not use (17 atoms): 10 s on 4 vCPUs (AMD EPYC).", "r²SCAN single point, 14 runs (17 atoms): from 6 s (5×5×5 k-mesh, light settings) to 21 s (5×5×5 k-mesh, spin-polarised, light settings) on 4 vCPUs (AMD EPYC), summing to 3.0 min.", "r²SCAN single point, 10 runs (spin-polarised): from 8 s (17 atoms, 7×7×7 k-mesh) to 32 s (34 atoms, 108 k-points, light settings) on 16 vCPUs (AMD EPYC), summing to 2.1 min.", "r²SCAN relaxation, 4 runs (spin-polarised): from 9 s (17 atoms, 6×6×6 k-mesh, 5 steps) to 1.8 min (34 atoms, 5×5×5 k-mesh, 9 steps) on 16 vCPUs (AMD EPYC), summing to 3.1 min.", "r²SCAN single point with band energies (17 atoms, 7×7×7 k-mesh, bands at 50 k-points, spin-polarised): 11 s on 16 vCPUs (AMD EPYC).", "Together these used 98 vCPU-minutes."]}}